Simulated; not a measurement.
{"formula": "TmPaS4", "space_group": "P2/m", "property": "refractive index and optical absorption", "method": {"name": "r²SCAN+rVV10 by independent particles, moved to HSE06's gap, without excitons, local fields, phonons or spin–orbit coupling", "program": "our DFT code", "known_error": "We have no test with 4f electrons held in the core, and in our tests on 54 other crystals with direct gaps over 1.2 eV, it missed the refractive index measured below the gap by 3% on average."}, "notes": ["The onsets share the error of HSE06's gap. In our three tests on gaps that end in an empty f level, HSE06 without spin–orbit coupling lay 0 to 1.1 eV above the measured optical gap.", "Coordinates of k are in the reciprocal axes of the conventional cell.", "The remaining notes are on the crystal's structure and ground state.", "Few compounds of Pa have been made, so a missing competing phase is likelier than usual.", "Tm is calculated as trivalent, with its 4f electrons held in the core, so their moment and levels are left out. Its PAW file is pslibrary's, regenerated with an added f projector that was set by agreement with VASP.", "Tm's empty 4f level may really lie below the conduction band, and narrow the gap.", "The gap in r²SCAN+rVV10 is typically 20 to 30% too narrow, by our tests.", "With spin–orbit coupling a gap in r²SCAN+rVV10 is usually too narrow, so it needn't be nearer the real one than the gap without.", "The ground state's values with spin–orbit coupling are our DFT code's without it, plus the changes that VASP finds in r²SCAN, since our DFT code can't add it with our PAW files that hold 4f electrons in the core."], "caution": "Some of these results are doubtful; see the notes after them.", "structure": {"cell": {"a": 6.797, "b": 4.027, "c": 6.145, "beta": 110.75}, "sites": [["Tm", "1a", 0, 0, 0], ["Pa", "1e", 0.5, 0.5, 0], ["S", "2m", 0.2635, 0, 0.7584], ["S", "2n", 0.2483, 0.5, 0.2354]], "relaxed_in": "r²SCAN+rVV10", "starting_structure": "a calculated one from the Alexandria database"}, "values": {"refractive_index_at_long_wavelengths": 2.45, "electronic_permittivity": 5.99, "refractive_index_at_589_nm": 2.64, "refractive_index_at_589_nm_by_polarisation": {"nearly perpendicular to the ab plane": 2.41, "along b": 2.72, "at 8° from a": 2.76}, "birefringence_at_long_wavelengths": 0.291, "birefringence_at_589_nm": 0.352, "abbe_number": null, "onset_of_direct_absorption_at_1_per_μm_eV": 2.73, "onset_above_band_gap_eV": 0.32, "onset_of_direct_absorption_at_10_per_μm_eV": 3.04, "direct_absorption_at_589_nm_per_μm": 0, "efficiency_of_an_ideal_solar_cell_0.5_μm_thick_by_direct_absorption_percent": 7.7}, "ground_state": {"method": "r²SCAN+rVV10", "program": "our DFT code", "energy_above_hull_meV_per_atom": 45, "magnetic_order_without_4f_moments": "none"}, "notes_on_the_results": {"notes": ["Every transition is moved up by 0.94 eV, which makes the least direct gap 2.63 eV, as in HSE06. The band gap in HSE06 is 2.41 eV, and without phonons nothing is absorbed between the two.", "The transition across r²SCAN+rVV10's least direct gap, at the zone-boundary point k = (0.5, 0, 0), is weak: its Kane energy 2|p|²/m is 0.12 eV, as a mean over polarisations. The first transition at that point whose mean Kane energy is 1 eV or more lies 2.73 eV higher.", "Some polarisation reaches 1 per μm at 2.64 eV, and at 2.92 eV all of them do, a spread of 0.27 eV. The first polarisation lies nearly perpendicular to the ab plane and the last at 8° from a, 75° apart.", "Up to 10 eV, the mean ε₂, smoothed by 0.1 eV, has 5 peaks, of which the lowest in energy and the most prominent are 6.1 at 4.1 eV, 6.4 at 5.0 eV, 7.1 at 5.8 eV and 6.4 at 8.9 eV.", "The mean index rises by 0.2104 from 656 to 486 nm, for an Abbe number of 7.8, which doesn't count, since the crystal absorbs at or near those wavelengths.", "Sunlight (AM1.5G) offers 7.4 mA/cm² above the band gap of 2.41 eV, of which a film 500 nm thick on a mirror, with no reflection at its front, absorbs 4.0 by direct transitions. With only the radiative loss of a perfect absorber with that gap, a film's efficiency would be 7.7%.", "Local fields would lower the index and the absorption most for light polarised perpendicular to its layers. In our tests on four layered semiconductors, that index less the one within the layers was 0.2 to 0.6 too high, so a large birefringence may be half the real one, and a small one many times too small or of the wrong sign. If p, d or f levels of Pa form a band edge, spin–orbit coupling mixes them, which can brighten a weak or forbidden transition, though not one that parity forbids, and can shrink the spread between polarisations. The 4f electrons of Tm are held in the core, so every transition from or to them is missing, and the real crystal can absorb light below these onsets. r²SCAN+rVV10 misplaces the f levels of Pa, so the transitions from or to them are unreliable.", "Spin–orbit coupling, which is left out, narrows the least direct gap by an estimated 0.20 eV, and may move the onsets by as much.", "The remaining notes are on the crystal's structure and ground state.", "The ground state's band edges weren't searched for again with spin–orbit coupling, so its gap with that may be too wide."]}, "run_times": {"this_property": ["Our DFT code, HSE06 single point with band energies (6 atoms, 54 k-points, bands at 8 k-points): 73 s on 16 vCPUs (Intel Xeon).", "Our DFT code, r²SCAN+rVV10 single point with independent-particle optics (6 atoms, 96 k-points, 70 bands, k·p interpolation between the k-points): 48 s on 4 vCPUs (Intel Xeon).", "Our DFT code, r²SCAN+rVV10 single point with independent-particle optics (6 atoms, 96 k-points, 1 k-point for the optics, 29 empty bands): 22 s on 4 vCPUs (Intel Xeon).", "Together these used 24 vCPU-minutes."]}}